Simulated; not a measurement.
{"formula": "CaFe3O5", "space_group": "Cmcm", "property": "relaxed structure and formation energy", "method": {"name": "r²SCAN+U (U = 2.5 eV on Fe)", "program": "dft", "known_error": "On oxides and halides with a U in our tests, it missed measured formation enthalpies by 0.03 eV per atom and volumes by 1% on average. Its competing phases and elements may have used any of our builds. Put on one zero, their energies agreed within 0.13 meV per atom in nine of ten, but about one magnetic run in fifty ended in another state."}, "notes": ["A learned potential took the relaxation's first steps, and DFT finished it. No distortion of lower symmetry was looked for, except any that an order of spins or orbitals brings, so the crystal may be unstable against one.", "The hull is built from a list of measured and predicted phases of these elements, in the same method. Most of those were relaxed by a learned potential and then loosely by DFT, which in a few left the potential's cell as it was.", "The energies of the metals with a U, and of O₂, F₂ and Cl₂, each have a shift that is fitted to measured formation enthalpies.", "A label such as Fe1 counts that element's sites, in the structure's order.", "The formation energy is relative to fcc Ca, Fe's fitted energy and O₂'s fitted energy.", "Our list of phases has no other structure of this formula, so none was compared.", "Its gap is called direct or indirect in the zone of the magnetic cell, which is twice as large as the crystal's primitive cell and folds its bands.", "In our tests on oxides, the gap in r²SCAN with a U missed measured ones by 0.5 eV on average, and was about as often too wide as too narrow.", "r²SCAN+U can choose the wrong magnetic order, or give one to a crystal that really has none."], "caution": "Some of these results are doubtful; see the notes after them.", "structure": {"cell": {"a": 3.032, "b": 10.109, "c": 12.585}, "sites": [["Ca", "4c", 0, 0.4784, 0.25], ["Fe", "4a", 0, 0, 0], ["Fe", "8f", 0, 0.2669, 0.6101], ["O", "4c", 0, 0.8074, 0.25], ["O", "8f", 0, 0.0969, 0.1357], ["O", "8f", 0, 0.3486, 0.0529]], "relaxed_in": "r²SCAN+U (U = 2.5 eV on Fe)", "before_relaxation": {"source": "a measured one from the Crystallography Open Database", "space_group": "Cmcm", "cell": {"a": 3.021, "b": 10.009, "c": 12.643}, "sites": [["Ca", "4c", 0, 0.4799, 0.25], ["Fe", "4a", 0, 0, 0], ["Fe", "8f", 0, 0.2664, 0.6112], ["O", "4c", 0, 0.809, 0.25], ["O", "8f", 0, 0.0952, 0.135], ["O", "8f", 0, 0.3561, 0.0516]]}}, "values": {"formation_energy_eV_per_atom": -2.031, "energy_above_hull_meV_per_atom": 0, "band_gap_eV": 1.51, "gap_is_direct": true, "least_direct_gap_eV": 1.51, "density_g_per_cm3": 4.95, "volume_Å3_per_atom": 10.71, "magnetic_order": "antiferromagnetic", "kind_of_order_is_decided_in_this_method": true, "net_moment_μB_per_formula_unit": 0.0, "dimensions_of_bonding": 3, "is_polar": false, "nearest_neighbours_Å": {"Fe–O": 1.91, "Ca–O": 2.3}, "neighbours": {"Ca": "8 O (2 at 2.30, 4 at 2.41 and 2 at 2.81 Å) [1 more O at 3.33 Å]", "Fe1": "6 O (2 at 1.97 and 4 at 2.25 Å, the nearest two 180° apart) [FeO₆ octahedron, uneven bonds, angles 84 to 96°]", "Fe2": "6 O at 1.91 to 2.21 Å [FeO₆ octahedron, uneven bonds, angles 83 to 97°]", "O1": "2 Fe at 1.91 Å (134° apart) and 2 Ca at 2.30 Å", "O2": "3 Fe (1 at 1.97 and 2 at 2.07 Å) and 2 Ca at 2.41 Å", "O3": "5 Fe (2 at 2.04, 1 at 2.21 and 2 at 2.25 Å) and 1 Ca at 2.81 Å"}, "shortest_distances_of_other_pairs_Å": {"Ca–Ca": 3.03, "Fe–Fe": 3.03, "Ca–Fe": 3.12}, "lowest_mixture_of_other_formulas": [{"formula": "Ca2Fe2O5", "space_group": "Pnma", "share_of_atoms": 0.5, "formation_energy_eV_per_atom": -2.452, "structure_is_from": "the Materials Project"}, {"formula": "Fe3O4", "space_group": "Imma", "share_of_atoms": 0.486, "formation_energy_eV_per_atom": -1.65, "structure_is_from": "the Materials Project"}, {"formula": "Fe", "share_of_atoms": 0.014}], "energy_above_that_mixture_meV_per_atom": -3}, "measured": ["Measured at an unlisted temperature: a = 3.021 Å, b = 10.009 Å and c = 12.643 Å (Evrard et al., Journal of Solid State Chemistry, 1980; COD 9013959). The relaxed volume is 0.9% larger. In the measured cell, the relaxed fractional coordinates put every atom within 0.08 Å of its measured place.", "The measured magnetic order is antiferromagnetic, with ferromagnetic Fe trimers alternating along the 3.0 Å axis, at 5.5 K, by neutron diffraction, on a powder (Cassidy et al., Nature Communications, 2019).", "The measured Néel temperature is 289 K, by neutron diffraction, on a powder (Cassidy et al., Nature Communications, 2019).", "A real order can be non-collinear, or repeat over a longer distance than any of the few arrangements that are calculated.", "Measured: volume 10.62 Å³/atom (diffraction)."], "notes_on_the_results": {"notes": ["Through its 8 O, Ca shares faces with 2 Ca, edges with 10 Fe, and corners with 6 Fe. Through its 6 O, Fe1 shares edges with 4 Ca and 8 Fe, and corners with 4 Fe (Fe–O–Fe 172°). Through its 6 O, Fe2 shares edges with 3 Ca and 7 Fe, and corners with 3 Ca and 3 Fe (Fe–O–Fe 134 to 172°).", "The lowest calculated mixture of competing phases rests on the fitted energy of Fe, with which that metal's compounds are usually off by 0.1 eV for each of its atoms, and seldom by over 0.3. Alloys and other metal-rich compounds of Fe are left out in r²SCAN+U, and one of them might lower the mixture.", "In its magnetic order, a distortion shifts atoms by up to 0.01 Å, which is averaged out in the structure that is given.", "Occupations of the d shells' natural orbitals, out of 1 for each spin, with U = 2.5 eV on Fe: Fe1, majority 1.00 × 3, 0.99, 0.97 and minority 0.95, 0.17, 0.08, 0.05 × 2; Fe2, majority 1.00 × 3, 0.99 × 2 and minority 0.27, 0.26, 0.11 × 2, 0.09.", "The electrons with a U may settle in several states, and this is the lowest that a search found in this cell."]}, "run_times": {"relaxation_and_ground_state": ["r²SCAN+U single point, 10 runs: from 13 s (18 atoms, 48 k-points, spin-polarised) to 37 s (18 atoms, 120 k-points, spin-polarised, light settings) on 4 vCPUs (AMD EPYC), summing to 3.5 min.", "r²SCAN+U single point, 23 runs (spin-polarised): from 8 s (18 atoms, 120 k-points, light settings) to 32 s (36 atoms, 96 k-points) on 16 vCPUs, summing to 6.0 min.", "r²SCAN+U search for the lowest filling of the orbitals, 2 runs (spin-polarised, light settings): 32 s (36 atoms, 10 k-points) and 80 s (18 atoms, 20 k-points) on 4 vCPUs (AMD EPYC).", "r²SCAN+U relaxation, 3 runs (spin-polarised): from 23 s (18 atoms, 120 k-points, 6 steps) to 28 s (18 atoms, 120 k-points, 8 steps) on 16 vCPUs (AMD EPYC), summing to 78 s.", "r²SCAN+U single point with band energies, 2 runs (36 atoms, 96 k-points, spin-polarised): 44 s (bands at 30 k-points) and 69 s (bands at 76 k-points) on 16 vCPUs (AMD EPYC).", "Together these used 2.8 vCPU-hours."]}}